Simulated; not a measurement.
{"formula": "YIn3", "space_group": "Pm-3m", "property": "surface energy and work function", "of": {"face": "(1 0 0)", "terminations": ["2 In, with YIn at 2.31 Å beneath it as cut", "YIn, with 2 In at 2.31 Å beneath it as cut"]}, "method": {"name": "r²SCAN on a slab", "program": "dft", "known_error": "In our r²SCAN tests, work functions were 0.2 eV too low on average and up to 0.7 (37 faces of 16 crystals), and five elements' mean surface energies within 21% of measurement; compounds' are untested."}, "notes": ["The surface stress is rough: in our test on one face of a metal, it went from 0.8 to 1.9 N/m with the mesh and the thickness.", "The cut breaks 18.8 In–In (3.26 Å) and 18.8 Y–In (3.26 Å) bonds per nm², for the two new faces together.", "The slab's two sides differ, so its energy and stress are their means, and any pair of numbers is in the order of the terminations.", "The slab is bare and stoichiometric. A learned potential (PET-OMat) chose its cut and starting positions, from which r²SCAN relaxed it, with its middle held. A reconstruction may have been missed, and no other thickness was tried."], "caution": "The crystal's structure or ground state is in some doubt; see the notes after the results.", "structure": {"cell": {"a": 4.614}, "sites": [["Y", "1a", 0, 0, 0], ["In", "3c", 0, 0.5, 0.5]], "relaxed_in": "r²SCAN", "starting_structure": "a measured one from the Crystallography Open Database", "slab": {"atoms": 12, "thickness_A": 13.8, "surface_cell": {"a": 4.61, "b": 4.61, "gamma": 90.0}}}, "values": {"mean_surface_energy_J_per_m2": 0.86, "work_function_eV": [4.21, 3.39], "mean_tensile_surface_stress_averaged_over_directions_N_per_m": 1.8, "outer_atoms_move_out_from_slab_middle_A": [{"In": 0.09}, {"Y": -0.09, "In": 0.03}]}, "ground_state": {"method": "r²SCAN", "program": "dft", "energy_above_hull_meV_per_atom": 0, "magnetic_order": "none"}, "notes_on_the_results": {"notes": ["The remaining notes are on the crystal's structure and ground state.", "Learned potentials relaxed some other structures of this formula and put them higher, and DFT didn't calculate them, so one may still be lower."]}, "run_times": {"this_property": ["The learned potential PET-OMat, first guess at the structure, which DFT may not use (4 atoms): 7 s on 4 vCPUs (AMD EPYC).", "The learned potential PET-OMat, screening and relaxations of candidate slabs, 3 runs (at most 112 atoms): from 23 s (1 face) to 76 s (9 faces) on 16 vCPUs (AMD EPYC), summing to 2.1 min.", "r²SCAN relaxation in a fixed cell, 5 runs (cell with vacuum): from 15 s (24 atoms, 36 k-points, 5 steps) to 92 s (20 atoms, 48 k-points, 5 steps) on 16 vCPUs, summing to 4.0 min.", "r²SCAN single point, 4 runs (cell with vacuum): from 13 s (24 atoms, 81 k-points) to 93 s (40 atoms, 54 k-points) on 16 vCPUs, summing to 3.1 min.", "r²SCAN single point, 5 runs: from 16 s (4 atoms, 2,160 k-points) to 39 s (8 atoms, 1,080 k-points) on 4 vCPUs (AMD EPYC), summing to 2.0 min.", "Together these used 2.6 vCPU-hours.", "These runs were for 5 cuts of its faces together."]}}